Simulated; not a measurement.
{"formula": "SrAuSi3", "space_group": "I4mm", "property": "pair of antisites", "of": {"defect": "Au and Si on each other's sites", "charge": 0}, "method": {"name": "r²SCAN supercell, relaxed in a fixed cell", "program": "dft", "known_error": "It wasn't checked against measurement; in our tests larger cells changed it by up to 0.52 eV, and may change it by more where the two atoms aren't neighbours or leave their sites."}, "notes": ["Two nearby atoms of unlike elements, from among Au, Si and Sr, were exchanged in a supercell of 50 atoms that repeats every 9.9 Å, and all atoms were relaxed in the fixed cell.", "An element's sites are numbered in the order in which the structure lists them.", "The values leave out spin–orbit coupling."], "values": {"energy_to_exchange_two_nearby_atoms_eV": 0.46}, "structure": {"cell": {"a": 4.42, "c": 9.936}, "sites": [["Sr", "2a", 0, 0, 0], ["Au", "2a", 0, 0, 0.3656], ["Si", "2a", 0, 0, 0.6195], ["Si", "4b", 0, 0.5, 0.2431]], "relaxed_in": "r²SCAN", "starting_structure": "a calculated one from the Materials Project"}, "ground_state": {"method": "r²SCAN", "program": "dft", "energy_above_hull_meV_per_atom": 77, "magnetic_order": "none"}, "notes_on_the_results": {"notes": ["The cheapest pair that stays exchanged is Au–Si1 (2.52 Å), whose exchange takes 0.46 eV.", "The mean distance to the atoms that were nearest to each site goes from 2.52 to 2.50 Å with Si on Au's site (1 Au and 4 Si) and from 2.53 to 2.59 Å with Au on Si1's site (5 Si).", "A learned potential (PET-OMat) gave DFT its first guesses, and found no other low minimum by pushing the atoms around this pair, leaving aside any in which it goes back. Also relaxed: Au–Si2 (2.52 Å), 0.56 eV higher; Si2–Sr (3.27 Å), 3.76 eV higher; Si2–Sr (5.50 Å), 4.12 eV higher; Si2–Sr (5.56 Å) from its first guess, 4.66 eV higher; Si2–Sr (5.56 Å) from a pushed guess, 4.70 eV higher; Si1–Sr (5.82 Å) from its first guess, 4.80 eV higher; another Si1–Sr (5.82 Å) from its first guess, 4.80 eV higher; Si1–Sr (5.82 Å) from a pushed guess, 5.03 eV higher; another Si1–Sr (5.82 Å) from a pushed guess, 5.03 eV higher. Part of that comparison is only on the relaxation's coarser k-points. Si2–Sr (3.38 Å), Au–Sr (3.40 Å), Si1–Sr (3.78 Å) and Si1–Sr (3.34 Å) don't count, since on relaxing one of the two atoms goes back to its own site. A further pair was relaxed only with that potential, which puts Au–Sr (3.63 Å) higher, though it can misrank them."]}, "run_times": {"this_property": ["The learned potential PET-OMat, relaxations of a supercell with an antisite pair, 2 runs (50 atoms): 59 s (8 defect positions) and 61 s (4 defect positions) on 16 vCPUs (AMD EPYC).", "r²SCAN relaxation in a fixed cell, 14 runs (50 atoms, 18 k-points): from 42 s (5 steps) to 3.9 min (20 steps) on 16 vCPUs, summing to 23 min.", "r²SCAN single point, 2 runs (5 atoms): 10 s (180 k-points) and 35 s (1,500 k-points) on 4 vCPUs.", "r²SCAN single point, 2 runs (50 atoms, 150 k-points): 2.7 to 4.0 min each on 16 vCPUs (Intel Xeon).", "Together these used 8.6 vCPU-hours.", "Its runs, timed or not, include those on the perfect crystal."]}}